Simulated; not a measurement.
{"formula": "Sr2Mg2Zn", "space_group": "C2/c", "property": "Bader charges", "method": {"name": "r²SCAN, with Bader's analysis of the density", "program": "our DFT code", "known_error": "In our tests on over 100 crystals, our DFT code's and VASP's mean charges of an element differed by 0.01 e in the median, and by about 0.3 e at most, in perchlorates, where our DFT code's match a calculation with all the electrons."}, "notes": ["A Bader charge is not an oxidation state: in a salt it's usually smaller, and in an alloy it also counts how the atoms share the space.", "Our own script averages the atoms' charges, and gives any maximum of the density on a bond between two like atoms of a non-metal or metalloid to those atoms.", "Electrons between the atoms, as in an electride, count as an atom's unless the density has a maximum there."], "structure": {"cell": {"a": 11.757, "b": 7.173, "c": 7.921, "beta": 109.02}, "sites": [["Sr", "8f", 0.1634, 0.0845, 0.1431], ["Mg", "8f", 0.0894, 0.3843, 0.456], ["Zn", "4e", 0, 0.7126, 0.25]], "relaxed_in": "r²SCAN", "starting_structure": "a calculated one from the Alexandria database"}, "values": {"mean_charges_e": {"Sr": 1.19, "Mg": 0.04, "Zn": -2.44}, "mean_basin_volumes_Å3": {"Sr": 25.1, "Mg": 28.5, "Zn": 50.6}}, "ground_state": {"method": "r²SCAN", "program": "our DFT code", "energy_above_hull_meV_per_atom": 57, "magnetic_order": "none"}, "run_times": {"this_property": ["Our DFT code, r²SCAN single point with Bader charges (10 atoms, 294 k-points): 15 s on 16 vCPUs (AMD EPYC)."]}}